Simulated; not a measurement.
{"formula": "CdZnS2", "space_group": "R3m", "property": "electric field gradients and quadrupole couplings", "method": {"name": "r²SCAN", "program": "dft", "known_error": "In our tests on 74 crystals, 83 quadrupole couplings of various elements lay typically 10% from the measured ones, and within 25% four times in five, though small ones can be far off."}, "notes": ["The gradients are for atoms at rest. Vzz is the tensor's principal value of largest size. A coupling is the size of eQVzz/h, for the isotope's tabulated quadrupole moment Q (Stone, IAEA, INDC(NDS)-0833, 2021). A site's number counts its element's sites in the structure's order.", "The remaining notes are on the crystal's structure and ground state.", "The gap in r²SCAN is typically 20 to 30% too narrow, by our tests."], "structure": {"cell": {"a": 3.967, "c": 19.701}, "sites": [["Cd", "3a", 0, 0, 0], ["Zn", "3a", 0, 0, 0.4978], ["S", "3a", 0, 0, 0.1285], ["S", "3a", 0, 0, 0.6156]], "relaxed_in": "r²SCAN", "starting_structure": "a calculated one from the Alexandria database"}, "values": {"sites": {"Cd": {"Vzz_1e21_V_per_m2": -1.03, "asymmetry": 0.0}, "Zn": {"Vzz_1e21_V_per_m2": -0.88, "asymmetry": 0.0, "Vzz_axis": "along c (towards a neighbouring S)", "isotope": "67Zn", "quadrupole_coupling_size_MHz": 2.6, "highest_NQR_line_MHz": 0.78}, "S1": {"Vzz_1e21_V_per_m2": -1.16, "asymmetry": 0.0, "isotope": "33S", "quadrupole_coupling_size_MHz": 1.94, "highest_NQR_line_MHz": 0.97}, "S2": {"Vzz_1e21_V_per_m2": 2.62, "asymmetry": 0.0, "isotope": "33S", "quadrupole_coupling_size_MHz": 4.39, "highest_NQR_line_MHz": 2.2}}}, "ground_state": {"method": "r²SCAN", "program": "dft", "energy_above_hull_meV_per_atom": 36, "magnetic_order": "none"}, "notes_on_the_results": {"notes": ["The remaining notes are on the crystal's structure and ground state.", "Another structure of this formula, one built by analogy in space group I-42d, lies 28 meV per atom below the crystal."]}, "run_times": {"this_property": ["r²SCAN single point with electric field gradients (4 atoms, 500 k-points): 7 s on 4 vCPUs (AMD EPYC)."]}}